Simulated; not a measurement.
{"reaction": "ReCp(C2Me2)(CO)2 → ReCp(CO)2 + butyne", "what": "Loss of C2Me2 from (2-butyne)dicarbonyl(cyclopentadienyl)rhenium as a neutral molecule, in the gas", "ligands": {"Cp": "cyclopentadienyl", "C2Me2": "2-butyne", "CO": "carbonyl"}, "about": "Each species is calculated as one uncharged molecule in vacuum, in its lowest form found, whatever its form in a real solid, liquid or vapour. Molecules are chosen to fill series, and some have never been made.", "series": ["Loss of L from ReCp(CO)2L as a neutral molecule, in the gas"], "method": {"program": "The DFT code, in Gaussian basis sets, with all electrons and scalar relativity (X2C).", "structures": "Shapes, conformers and spins were searched with the learned potential OrbMol-v2. The lowest few of each spin were then relaxed in PBE0-D3(BJ), which also gave the harmonic vibrations. That used x2c-TZVPPall on C and H, and the energies' basis on other atoms.", "energies": "Single points on those structures, each with a search for lower electronic states, in x2c-TZVPPall (quadruple zeta from K on) with added diffuse functions, and with no counterpoise correction. Open shells are unrestricted, and so is a singlet where that lowers it. Each species has the spin that is lowest in ωB97M-V, which is the main method. ωB97M(2) is a double hybrid. Its second-order term can fail badly for a partly filled d shell, above all in the first row.", "CCSD(T)": "On restricted Hartree–Fock orbitals, in x2c-TZVPPall, plus MP2's change on going to x2c-QZVPPall with added diffuse functions. Hf to Hg instead have cc-pwCVTZ-PP and cc-pwCVQZ-PP, with core potentials. The valence is correlated, with any shells just under it, and the rest is frozen. It isn't extrapolated to a complete basis.", "thermal_terms": "An ideal gas at 1 bar, of rigid rotors with PBE0-D3(BJ)'s unscaled harmonic vibrations. The entropy of modes under about 100 cm⁻¹ is damped by Grimme's formula. Only one conformer counts, so entropies and free energies of floppy molecules are rough. All the methods share these terms, and the spin–orbit shift.", "charges_and_bond_orders": "Intrinsic charges and spin populations come from the DFT code's own form of intrinsic atomic orbitals, and bond orders are Wiberg–Mayer indices in similar orbitals.", "spin_orbit_coupling": "Its shift is that of self-consistent two-component PBE0, in a triple-zeta basis with spin–orbit core potentials on heavy atoms. A light degenerate radical has its first-order lowering instead, and a free F, Cl or Br atom has its hydride's shift plus that lowering (an atom's from the DFT code's built-in PBE atom)."}, "check_against_measurements": "This reaction counts as unchecked, as the check had too few cases like it. On 25 measured binding enthalpies of neutral ligands (mostly CO on transition metals, and amines and ethers on group 13), ωB97M-V is off by a mean of 13 kJ/mol (12%), and misses the marks that were set beforehand.", "check_of_the_search": "Of 139 random reactions that were searched again, with 2.5 times the effort and other random starts, 0 of 263 species and 2 of 32 saddles came out over 4 kJ/mol lower. The largest fall in a barrier was 41 kJ/mol (13%). The reaction enthalpies moved by a mean of 0.1 kJ/mol (0.04%). That leaves out 1 whose repeat hadn't ended.", "products_less_reactants": {"enthalpy_at_298_K_kJ_per_mol": {"ωB97M-V": 206.0, "PBE0-D3(BJ)": 217.0, "r²SCAN-D4": 214.4, "ωB97M(2)": 218.2, "CCSD(T)": 207.7}, "agreement": "The 5 values agree on its sign. They span 12 kJ/mol, or 6% of ωB97M-V's.", "its_parts_kJ_per_mol": {"ωB97M-V electronic energy": 216.2, "spin–orbit shift": -4.6, "PBE0-D3(BJ) zero-point energy": -6.6, "heating to 298 K": 1.1}, "PBE0-D3(BJ)_entropy_at_298_K_J_per_mol_K": 176, "ωB97M-V_Gibbs_energy_at_1_bar_kJ_per_mol": {"298 K": 153, "500 K": 117, "700 K": 81}, "D3(BJ)_dispersion's_part_of_PBE0's_value_kJ_per_mol": 25.2}, "the_broken_bond_in_PBE0-D3(BJ)": {"ligand": "C2Me2", "binds": "by 2 of its 2 possible donor atoms", "distances_Å": {"Re–C": [2.185, 2.186]}, "sum_of_those_bonds'_orders": 1.0, "ligand's_intrinsic_charge_e": -0.15, "ligand's_Bader_charge_e": -0.22, "electronic_energy_to_part_the_unrelaxed_fragments_kJ_per_mol": 325, "their_relaxation_afterwards_kJ_per_mol": {"the rest": -18, "the ligand": -80}}, "ceilings_on_the_rate": {"method": "A rough ceiling, as no path was searched: the equilibrium constant, times the rate at which the two products would rejoin if every collision of hard spheres 5 Å across did so, and at most kT/h. A barrier to rejoining, a change of spin or the need to line up makes the real rate lower, perhaps by powers of ten. It's the forward rate alone, in the high-pressure limit, so a small molecule at a reactor's pressure can be far slower, and a surface far faster. The rates aren't checked against measurements, and an error of 10 kJ/mol changes one 8-fold at 300 °C. The methods share their entropies, whose error can be tenfold too, and isn't in the spread.", "200 °C": {"log10_of_the_rate_per_s": {"ωB97M-V": -3.7, "PBE0-D3(BJ)": -4.9, "r²SCAN-D4": -4.6, "ωB97M(2)": -5.0, "CCSD(T)": -3.9}, "spread_across_methods_in_powers_of_ten": 1.3, "in_ωB97M-V": {"set_by": "the products' parting", "ΔH_kJ_per_mol": 204, "log10_of_the_prefactor_of_exp(−ΔH/RT)_per_s": 18.8}}, "300 °C": {"log10_of_the_rate_per_s": {"ωB97M-V": 0.2, "PBE0-D3(BJ)": -0.8, "r²SCAN-D4": -0.5, "ωB97M(2)": -0.9, "CCSD(T)": 0.1}, "spread_across_methods_in_powers_of_ten": 1.1, "in_ωB97M-V": {"set_by": "the products' parting", "ΔH_kJ_per_mol": 203, "log10_of_the_prefactor_of_exp(−ΔH/RT)_per_s": 18.7}}, "400 °C": {"log10_of_the_rate_per_s": {"ωB97M-V": 3.0, "PBE0-D3(BJ)": 2.1, "r²SCAN-D4": 2.3, "ωB97M(2)": 2.0, "CCSD(T)": 2.9}, "spread_across_methods_in_powers_of_ten": 0.9, "in_ωB97M-V": {"set_by": "the products' parting", "ΔH_kJ_per_mol": 201, "log10_of_the_prefactor_of_exp(−ΔH/RT)_per_s": 18.6}}}, "species": [{"species": "ReCp(C2Me2)(CO)2", "name": "(2-butyne)dicarbonyl(cyclopentadienyl)rhenium", "formula": "C11H11O2Re", "spin": "singlet", "spins_tried": ["singlet", "triplet", "quintet"], "starts_relaxed": {"by the learned potential": 46, "by DFT, until clearly higher": 7}, "in_PBE0-D3(BJ)": {"bonds_to_the_centre": [{"ligand": "Cp", "count": 1, "binds": "by 5 of its 5 possible donor atoms", "distances_Å": {"Re–C": [2.273, 2.288, 2.289, 2.328, 2.329]}, "sum_of_those_bonds'_orders": 1.26, "ligand's_intrinsic_charge_e": -0.26}, {"ligand": "C2Me2", "count": 1, "binds": "by 2 of its 2 possible donor atoms", "distances_Å": {"Re–C": [2.185, 2.186]}, "sum_of_those_bonds'_orders": 1.0, "ligand's_intrinsic_charge_e": -0.15}, {"ligand": "CO", "count": 2, "distances_Å": {"Re–C": 1.891}, "bond_order": 1.21, "relaxed_force_constant_N_per_m": 408, "ligand's_intrinsic_charge_e": -0.14}], "angles_degrees": {"C–Re–C": [83], "C–Re–C2Me2": [96], "C–Re–Cp": [126], "C2Me2–Re–Cp": [120]}, "centre's_charge_e": {"intrinsic": 0.69, "Bader": 1.24}, "dipole_moment_D": 4.39, "highest_filled_level_eV": -5.36, "orbital_gap_eV": 4.91, "zero_point_energy_kJ_per_mol": 495.3, "entropy_at_298_K_J_per_mol_K": 510, "strongest_harmonic_infrared_bands_[cm⁻¹,km/mol]": [[1047, 65], [2001, 1019], [2039, 171], [2070, 869], [3036, 75]], "atoms_Å": "Re 0.000 0.000 0.000; C -1.649 1.221 0.978; C -1.167 0.294 1.947; C 0.181 0.615 2.238; C 0.546 1.738 1.450; C -0.579 2.109 0.671; H -2.648 1.265 0.579; H -1.736 -0.507 2.393; H 0.823 0.090 2.927; H 1.512 2.216 1.435; H -0.621 2.932 -0.024; C 2.102 -2.497 0.901; C 1.801 -1.209 0.266; C 2.131 -0.215 -0.434; C 3.109 0.532 -1.232; H 1.856 -2.480 1.966; H 3.159 -2.752 0.794; H 1.504 -3.293 0.451; H 4.094 0.062 -1.191; H 3.203 1.563 -0.880; H 2.790 0.582 -2.276; C -0.826 -1.637 -0.464; O -1.355 -2.629 -0.724; C -0.167 0.346 -1.852; O -0.285 0.586 -2.975"}}, {"species": "ReCp(CO)2", "name": "dicarbonyl(cyclopentadienyl)rhenium", "formula": "C7H5O2Re", "spin": "singlet", "spins_tried": ["singlet", "triplet", "quintet"], "electronic_energies_of_other_low_spins_over_this_one_kJ_per_mol": {"triplet": {"ωB97M-V": 24.9, "PBE0-D3(BJ)": 25.3, "r²SCAN-D4": 21.1, "ωB97M(2)": 41.5}}, "starts_relaxed": {"by the learned potential": 58, "by DFT, until clearly higher": 3}, "in_PBE0-D3(BJ)": {"bonds_to_the_centre": [{"ligand": "Cp", "count": 1, "binds": "by 5 of its 5 possible donor atoms", "distances_Å": {"Re–C": [2.175, 2.175, 2.283, 2.284, 2.301]}, "sum_of_those_bonds'_orders": 1.75, "ligand's_intrinsic_charge_e": -0.24}, {"ligand": "CO", "count": 2, "distances_Å": {"Re–C": 1.898}, "bond_order": 1.25, "relaxed_force_constant_N_per_m": 385, "ligand's_intrinsic_charge_e": -0.16}], "angles_degrees": {"C–Re–C": [91], "C–Re–Cp": [124]}, "centre's_charge_e": {"intrinsic": 0.55, "Bader": 1.07}, "dipole_moment_D": 4.25, "highest_filled_level_eV": -6.11, "orbital_gap_eV": 3.31, "zero_point_energy_kJ_per_mol": 267.4, "entropy_at_298_K_J_per_mol_K": 398, "strongest_harmonic_infrared_bands_[cm⁻¹,km/mol]": [[532, 24], [623, 38], [818, 29], [2007, 1352], [2065, 1058]], "atoms_Å": "Re 0.000 0.000 0.000; C 1.461 1.336 -0.900; C 1.381 1.757 0.468; C 1.803 0.665 1.265; C 2.205 -0.408 0.432; C 1.969 -0.001 -0.923; H 1.239 1.939 -1.766; H 1.062 2.723 0.824; H 1.810 0.649 2.345; H 2.612 -1.351 0.756; H 2.194 -0.573 -1.808; C -1.444 0.913 -0.826; O -2.233 1.532 -1.396; C -0.480 -1.622 -0.862; O -0.664 -2.595 -1.454"}}, {"species": "butyne", "name": "2-butyne", "formula": "C4H6", "smiles": "CC#CC", "spin": "singlet"}], "run_times": ["search over shapes, conformers and spins, with the learned potential OrbMol-v2, 3 runs (10 to 25 atoms): 20 to 241 s each on 4 vCPUs (AMD EPYC, Intel Xeon).", "PBE0-D3(BJ) relaxations and vibrations, in the DFT code (25 atoms): 1,247 s on 16 vCPUs (AMD EPYC).", "single points in four functionals, with PBE0's charges and bond orders, in the DFT code (25 atoms): 268 s on 16 vCPUs (AMD EPYC).", "PBE0-D3(BJ) relaxations and vibrations, in the DFT code (15 atoms): 1,970 s on 8 vCPUs (AMD EPYC).", "single points in four functionals, with PBE0's charges and bond orders, in the DFT code, 2 runs (15 atoms): 318 to 714 s each on 8 vCPUs (AMD EPYC).", "PBE0-D3(BJ) relaxations and vibrations, in the DFT code (10 atoms): 13 s on 4 vCPUs (AMD EPYC).", "single points in four functionals, with PBE0's charges and bond orders, in the DFT code (10 atoms): 22 s on 4 vCPUs (AMD EPYC).", "PBE0 single points without and with spin–orbit coupling, in the DFT code, 2 runs (15 to 25 atoms): 28 to 43 s each on 8 vCPUs (AMD EPYC).", "CCSD(T) in a triple-zeta basis, and MP2 in a quadruple-zeta one, in the DFT code (25 atoms): 75 s on one H200.", "CCSD(T) in a triple-zeta basis, and MP2 in a quadruple-zeta one, in the DFT code (15 atoms): 425 s on 32 vCPUs (AMD EPYC).", "PBE0 single points without and with spin–orbit coupling, in the DFT code (10 atoms): 4 s on 4 vCPUs (AMD EPYC).", "CCSD(T) in a triple-zeta basis, and MP2 in a quadruple-zeta one, in the DFT code (10 atoms): 13 s on 8 vCPUs (AMD EPYC).", "PBE0-D3(BJ) single points of the two unrelaxed fragments, in the DFT code (15 atoms): 104 s on 8 vCPUs (AMD EPYC)."]}